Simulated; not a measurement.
{"film": "amorphous In–Ga–Zn oxide (In:Ga:Zn = 5:1:3)", "defect": "one added H", "method": "Plane-wave PAW DFT in VASP 6.6.1, with the potentials In_d, Ga_d_GW, Zn, O and H, at 450 eV, in a periodic amorphous cell of about 72 metal atoms, made self-consistent at the one k-point (¼, ¼, ¼). Each run begins with a rough one in PBEsol, which in a charged cell gives a BRMIX warning, as it starts from neutral atoms. Every run is a single point at a structure that r²SCAN relaxed in our DFT code, in a cell that a learned potential had quenched. A defect's structure is a minimum from a search about one site. It needn't be the lowest there, nor its charge the stable one. The cell has one defect for about 100 O, and a uniform background cancels any charge. Its O are matched to the perfect film's by the least movement, which also names any vacant site, and a distance from the defect is from the nearest of that site and its H. r²SCAN and LAK are meta-GGAs, and HSE06 is a screened hybrid. A shift is a core electron's binding energy, as XPS sees it, less its element's mean in the perfect cell. An initial-state shift has no hole, and is that of the depth of r²SCAN's 1s level, for the metals too. A shift with the hole comes from the cost in total energy of taking an electron from one atom's O 1s, In 3d, Ga 2p or Zn 2p shell and out of the cell, while the valence electrons relax, without spin, and the atoms and the other core electrons are held. That cost less the 1s level's depth is set against its mean over eight O, or two atoms of that metal, drawn at random from the perfect cell, and the difference is added to the initial-state shift. A defect's cell is aligned with the perfect one on the levels of the half of the atoms that lie furthest from the defect. The atoms described are any hydroxyl's O, the nearest metal to any H on metal and, where electrons are trapped, the nearby metal or pair of metals whose spheres gain most s electrons in r²SCAN. Beside an H, those must also match the metals that hold the electrons in our DFT code. If that leaves no O or no metal, the most changed one is added, which is that within 4 Å whose 1s level the defect moves most, up or down. In, Ga and Zn count as bonded to O within 2.65, 2.35 and 2.5 Å, and to H within 2.45, 2.2 and 2.25, and H to O within 1.3.", "film's_making": "The film is modelled by 6 cubic, periodic and stoichiometric cells of 168 atoms, with no surface and no hydrogen of their own. A learned potential cooled each from a melt, at 10 K/ps from 1,900 to 700 K, at no pressure. 2 more of this film's cells were dropped for beginning to crystallise. r²SCAN relaxed the cells to zero pressure, though a cube keeps a shear stress of about 1 GPa, and aged them: it put a vacancy (neutral, and +2) or a proton at each O, or a hydride beside each metal atom, relaxed, undid that and relaxed again, and kept any form that was over 0.04 eV lower with no O–O or metal–metal bond. A wider search can still find lower ones. A sputtered or ALD film isn't made so, and its structure may differ.", "known_errors": "An initial-state shift can have the wrong sign beside a defect: in our first 450 or so defects, r²SCAN's hole added 0.4 to 1.0 eV at a hydroxyl, and took 0.3 to 1.0 eV from a metal with trapped electrons, 0.2 ± 0.1 from a hydride's metal and 0.1 ± 0.2 from an O beside a vacancy. Beside a charged defect that was alone, with no free carriers, the shifts would be roughly 0.2 eV higher for each positive charge and lower for each negative one, which can be 100% of them, and that isn't added. The few drawn atoms leave the zero of the shifts with a hole unsure by about 0.04 eV, or 8% of a shift of 0.5 eV. In five defects' cells, a cutoff of 600 eV or four k-points moved r²SCAN's shifts by at most 0.01 eV, or 2% of their mean size. Between gases, such shifts were within about 5% of those of PySCF with all electrons, though each metal had only two or three gases. No larger cell was tried, and no second code has repeated a film.", "lab_check": "Against hydroxyls' measured O 1s shifts in eight crystalline hydroxides and oxyhydroxides, r²SCAN's were 14% (0.16 eV) off on average, mostly too small, which passes our bar of 25%. LAK's and HSE06's were 12% off. In amorphous InGaZnO₄, ZnGa₂O₄ and ZnAl₂O₄, seven separations of O 1s from a metal's line, less the same in that metal's own oxide, were 92% (0.23 eV) off in r²SCAN, which misses that bar, though the sources themselves scatter by 0.1 to 0.3 eV. The shifts of metal–metal bonds in GaSe and InSe had the right sign and were 33% too small, but are too few for a test. No shift at a vacancy or a hydride was checked.", "series": "XPS shifts: added H atoms in amorphous In–Ga–Zn oxide (In:Ga:Zn = 5:1:3)", "cell": {"name": "cell 3, site 125", "atoms_with_no_defect": "In40 Ga8 Zn24 O96", "side_Å": 12.96, "film's_density_g/cm³": 6.31}, "charge": "−1", "hydrogen_is": "H on metal", "atoms_within_4_Å_of_the_defect_or_described_below,_by_their_numbers_in_this_cell,_xyz_in_Å": "H 168: 0.00 0.00 0.00; In 34: 0.88 -0.35 -1.76; In 32: 1.30 0.71 1.42; In 22: -0.41 -2.14 0.70; O 94: -2.19 -0.92 0.60; O 163: 2.00 1.32 -0.70; O 167: 1.40 -1.43 1.56; Zn 56: -2.51 1.02 0.58; O 125: -0.12 -2.36 -1.53; O 160: -1.12 -0.09 -2.63; O 106: -1.77 2.14 -0.83; O 88: 2.72 -1.27 -1.28; O 100: 0.26 0.53 3.32; Ga 44: -1.53 1.68 -2.57; O 150: 1.11 2.84 1.67; In 1: 1.69 3.38 -0.37; O 166: -2.47 1.42 2.58; O 159: 3.41 0.64 1.72; O 98: 0.11 2.43 -3.04; In 0: -1.89 -1.99 -2.80; Zn 53: 0.51 -1.48 3.64", "about_this_form": ["This form came from a search for H on metal, which usually isn't the lowest at this charge: in r²SCAN a hydroxyl beside a metal–metal bond is often lower."], "atoms": [{"line": "O 1s of atom 159", "is": "the most changed O within 4 Å", "neighbours_(and_how_many_O_each_metal_has)": "In at 2.13 Å (5 O), Zn at 2.14 Å (5 O), In at 2.19 Å (6 O), In at 2.41 Å (6 O)", "from_the_defect_Å": 3.87, "in_the_perfect_film": "In at 2.09 Å (5 O), In at 2.15 Å (5 O), Zn at 2.20 Å (5 O), In at 2.38 Å (6 O)", "moved_from_there_Å": 0.15, "initial-state_shift_in_r²SCAN_eV": -0.36, "of_which_the_change_from_the_perfect_film_eV": -0.26, "shift_with_the_hole_eV": {"r²SCAN": -0.62, "LAK": -0.62, "HSE06": -0.64}}, {"line": "In 3d of atom 34", "is": "the nearest metal to an H on metal", "neighbours": "O at 2.11, 2.14, 2.21, 2.25 and 2.27 Å; H at 2.00 Å; nearest metal Ga at 3.19 Å", "from_the_defect_Å": 2.0, "in_the_perfect_film": "O at 2.10, 2.15, 2.18, 2.24, 2.27 and 2.30 Å; nearest metal In at 3.29 Å", "moved_from_there_Å": 0.19, "initial-state_shift_in_r²SCAN_eV": 0.17, "of_which_the_change_from_the_perfect_film_eV": 0.39, "shift_with_the_hole_eV": {"r²SCAN": 0.0, "LAK": 0.02, "HSE06": 0.0}}], "other_atoms_within_4_Å": {"columns": "the atom (and its neighbours), its distance from the defect in Å, its initial-state shift in r²SCAN, and the change in that from the perfect film, in eV", "rows": ["In 32 (5 O and 1 H, was 5 O) 2.05 -0.08 0.20", "In 22 (5 O and 1 H, was 5 O) 2.29 0.53 0.23", "O 94 (InGaZn) 2.45 0.09 0.17", "O 163 (In4) 2.50 0.04 0.14", "O 167 (In3Zn, was In3) 2.53 -0.53 0.06", "Zn 56 (4 O) 2.77 -0.10 0.17", "O 125 (In4) 2.81 0.45 0.25", "O 160 (In2Ga) 2.86 -0.10 0.02", "O 106 (GaZn2) 2.90 -0.20 0.02", "O 88 (In3) 3.27 -0.43 0.09", "O 100 (In2GaZn) 3.37 -0.12 -0.16", "Ga 44 (4 O) 3.43 -0.31 0.13", "O 150 (In3Zn) 3.47 0.05 -0.01", "In 1 (5 O) 3.80 -0.02 0.05", "O 166 (InGaZn2) 3.85 -0.09 -0.01", "O 98 (Ga2Zn) 3.89 0.02 0.14", "In 0 (5 O) 3.92 0.26 0.10", "Zn 53 (5 O, was 4 O) 3.96 -0.13 -0.15"]}, "initial-state_shifts_in_r²SCAN_of_the_cell's_96_O": {"mean_change_from_the_perfect_film_of_the_12_within_4_Å_eV": 0.04, "greatest_eV": {"here": 0.8, "at_the_same_sites_in_the_perfect_film": 0.79}, "number_over_+0.8_eV": {"here": 1, "at_the_same_sites_in_the_perfect_film": 0}}, "rough_addition_to_the_shifts_beside_the_defect_if_it_were_alone,_with_no_background_or_free_carriers,_as_a_point_charge_in_the_film's_calculated_static_permittivity_eV": -0.18, "mean_seconds_for_one_hole_on_16_vCPUs,_with_the_last_two_starting_from_r²SCAN's_orbitals": {"the start in PBEsol": 232, "r²SCAN": 423, "LAK": 478, "HSE06": 2128}, "run_times": ["r²SCAN ground state, with core levels and field gradients, in VASP, 2 runs (168 to 169 atoms): 543 to 831 s each on 16 vCPUs (Intel Xeon).", "single points with a core hole in r²SCAN, then LAK, then HSE06, in VASP, 2 runs (169 atoms): 2,849 to 3,675 s each on 16 vCPUs (AMD EPYC, Intel Xeon).", "LAK ground state, with core levels and field gradients, in VASP (169 atoms): 811 s on 16 vCPUs (AMD EPYC).", "HSE06 ground state, with core levels and field gradients, in VASP (169 atoms): 2,905 s on 16 vCPUs (AMD EPYC)."]}